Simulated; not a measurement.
{"material": "Al₀.₃₁₂₅Ga₀.₆₈₇₅N/GaN on AlN(0001)", "family": "junctions of wurtzite nitrides and oxides", "design": {"substrate": "AlN", "face": "0001", "first": "Al0.3125Ga0.6875N", "second": "GaN"}, "junction": "Al₀.₃₁₂₅Ga₀.₆₈₇₅N/GaN on AlN(0001)", "substrate": "AlN", "face": "0001", "method": "VASP. Each layer is strained to the substrate's lattice and relaxed in r²SCAN+rVV10. Its band edges are HSE06's, plus the shift that spin–orbit coupling gives the valence edge in r²SCAN. A superlattice of the two, relaxed in r²SCAN, lines them up. An alloy's conduction edge is the centre of its lowest unfolded valley.", "check_against_measurements": {"summary": "Against ten measured wurtzite junctions, all with GaN or ZnO as one side, changes in the barrier for holes were worse than predicting none. That comes from ScAlN on GaN, which missed a second-hand value (Jin et al., 2020, as quoted by Lonergan et al., 2026) by 0.79 eV. Our DFT code gives the same barrier within 0.01, and the cause is unchecked. Scandium was left out of these rules after that was seen. The other nine missed by 0.07 on average, where their measured barriers average only 0.11 and none is over 0.25, so they miss the bar too. Of four barriers for electrons, two came out at about half the measured value, and one at over twice it. Larger barriers are unchecked, and the gaps weren't scored.", "properties": {"barrier for electrons": {"bar": "missed, with only four measured junctions against the six needed, which were 0.18 eV off on barriers that average 0.33", "least_change_taken_as_resolved": "0.35 eV"}, "barrier for holes": {"bar": "missed, with an error in a change of 0.25 eV, or 0.09 without one junction with scandium, where predicting no change has 0.17 and the bar is half of that", "least_change_taken_as_resolved": "0.35 eV"}}, "failed": {"barrier for holes, counting one junction with scandium, which was then left out of the family": "an error in a change of 0.25 eV, against a bar of 0.09 and 0.17 for predicting no change"}}, "limits": "The atoms are at rest and the interfaces abrupt. Each layer is taken as coherent and uniform, whether or not it could be grown so. This method's gaps are mostly too small, by up to about 0.3 eV in cubic III–V compounds, 0.5 in cubic II–VI ones and 0.9 in ZnO, so it can close a narrow gap that is really open. On this polar face the layers' polarisation gives them fields. The barriers are the steps at the interfaces, without those. An alloy's small cell can split its top valence bands without any strain, which lifts its valence edge. The small cell also mixes the valleys, so the conduction edge can lie 0.3 eV above the cell's lowest level, and is then uncertain by about 0.1. The line-up is the mean over two cuts of the alloy's cell, of which the first is shown.", "definition": "A barrier is the step in energy that a carrier meets in passing from the first layer into the second, as the mean of the superlattice's two interfaces. For electrons it is the second layer's conduction edge less the first's, and for holes the first layer's valence edge less the second's.", "barriers_eV": {"HSE06": {"electrons": -0.369, "holes": -0.272}, "HSE06 with spin–orbit coupling": {"electrons": -0.369, "holes": -0.272}}, "alignment_as_calculated": "of type I, with both carriers in the second layer, though its smaller barrier is near enough to zero for the method's error to change the type", "fields_along_0001_in_the_superlattices_layers_MV_per_cm": [1.3, -1.4], "first_layer": {"material": "Al0.3125Ga0.6875N", "cell": "one special quasirandom structure of 32 atoms", "unstrained_a_by_Vegards_law_A": 3.157, "mean_strain_in_plane_percent": -1.74, "strain_along_growth_axis_percent": 1.0, "mean_tensile_stress_in_plane_GPa": -8.4, "mean_bond_lengths_A": {"Al–N": 1.879, "Ga–N": 1.928}, "band_gap_eV": {"HSE06": 3.967, "HSE06 with spin–orbit coupling": 3.965}, "HSE06_valleys_above_conduction_edge_eV": {"Γ": [0.0], "U": [1.58, 1.57, 1.57], "K": [2.06], "M": [2.69, 2.66, 2.67]}, "r2SCAN_splitting_of_top_two_valence_bands_by_strain_and_the_cells_low_symmetry_eV": 0.011, "structure_before_relaxing": {"cell_A": [[6.204, 0.0, 0.0], [-3.102, 5.373, 0.0], [0.0, 0.0, 10.338]], "symbols": ["Al", "N", "Ga", "N", "Al", "N", "Ga", "N", "Al", "N", "Ga", "N", "Ga", "N", "Ga", "N", "Ga", "N", "Al", "N", "Ga", "N", "Ga", "N", "Al", "N", "Ga", "N", "Ga", "N", "Ga", "N"], "positions_A": [[-0.0, 1.791, 1.292], [-0.0, 1.791, 3.231], [1.551, 0.895, 3.877], [1.551, 0.895, 0.646], [-0.0, 1.791, 6.462], [-0.0, 1.791, 8.4], [1.551, 0.895, 9.046], [1.551, 0.895, 5.815], [-1.551, 4.477, 1.292], [-1.551, 4.477, 3.231], [-0.0, 3.582, 3.877], [-0.0, 3.582, 0.646], [-1.551, 4.477, 6.462], [-1.551, 4.477, 8.4], [-0.0, 3.582, 9.046], [-0.0, 3.582, 5.815], [3.102, 1.791, 1.292], [3.102, 1.791, 3.231], [4.653, 0.895, 3.877], [4.653, 0.895, 0.646], [3.102, 1.791, 6.462], [3.102, 1.791, 8.4], [4.653, 0.895, 9.046], [4.653, 0.895, 5.815], [1.551, 4.477, 1.292], [1.551, 4.477, 3.231], [3.102, 3.582, 3.877], [3.102, 3.582, 0.646], [1.551, 4.477, 6.462], [1.551, 4.477, 8.4], [3.102, 3.582, 9.046], [3.102, 3.582, 5.815]]}, "structure_after_relaxing": {"cell_A": [[6.204, 0.0, 0.0], [-3.102, 5.373, 0.0], [0.0, 0.0, 10.333]], "symbols": ["Al", "N", "Ga", "N", "Al", "N", "Ga", "N", "Al", "N", "Ga", "N", "Ga", "N", "Ga", "N", "Ga", "N", "Al", "N", "Ga", "N", "Ga", "N", "Al", "N", "Ga", "N", "Ga", "N", "Ga", "N"], "positions_A": [[-0.003, 1.79, 1.302], [-0.035, 1.771, 3.186], [1.541, 0.894, 3.872], [1.514, 0.88, 0.677], [-0.006, 1.789, 6.444], [-0.003, 1.794, 8.334], [1.541, 0.901, 9.057], [1.517, 0.913, 5.819], [-1.549, 4.478, 1.289], [-1.549, 4.48, 3.169], [0.0, 3.579, 3.861], [0.002, 3.578, 0.702], [-1.547, 4.477, 6.465], [-1.548, 4.475, 8.405], [0.002, 3.572, 9.072], [0.001, 3.543, 5.808], [3.104, 1.786, 1.308], [3.135, 1.769, 3.251], [4.662, 0.893, 3.864], [4.69, 0.877, 0.672], [3.11, 1.786, 6.451], [3.104, 1.79, 8.4], [4.663, 0.898, 9.06], [4.691, 0.913, 5.759], [1.548, 4.481, 1.301], [1.548, 4.519, 3.191], [3.101, 3.59, 3.861], [3.099, 3.619, 0.689], [1.549, 4.484, 6.453], [1.548, 4.478, 8.395], [3.1, 3.584, 9.073], [3.103, 3.585, 5.797]]}}, "second_layer": {"material": "GaN", "cell": "four atoms", "unstrained_a_by_Vegards_law_A": 3.182, "mean_strain_in_plane_percent": -2.51, "strain_along_growth_axis_percent": 1.23, "mean_tensile_stress_in_plane_GPa": -12.4, "mean_bond_lengths_A": {"Ga–N": 1.922}, "band_gap_eV": {"HSE06": 3.326, "HSE06 with spin–orbit coupling": 3.325}, "HSE06_valleys_above_conduction_edge_eV": {"Γ": [0.0], "U": [1.97, 1.97, 1.97], "K": [2.61], "M": [3.36, 3.36, 3.36]}, "r2SCAN_splitting_of_top_two_valence_bands_eV": 0.005, "structure_before_relaxing": {"cell_A": [[3.102, 0.0, 0.0], [-1.551, 2.686, 0.0], [0.0, 0.0, 5.261]], "symbols": ["Ga", "N", "Ga", "N"], "positions_A": [[-0.0, 1.791, 1.315], [-0.0, 1.791, 3.288], [1.551, 0.895, 3.946], [1.551, 0.895, 0.658]]}, "structure_after_relaxing": {"cell_A": [[3.102, 0.0, 0.0], [-1.551, 2.686, 0.0], [0.0, 0.0, 5.245]], "symbols": ["Ga", "N", "Ga", "N"], "positions_A": [[0.0, 1.791, 1.324], [-0.0, 1.791, 3.265], [1.551, 0.895, 3.947], [1.551, 0.895, 0.643]]}}, "superlattice_before_relaxing": {"cell_A": [[6.204, 0.0, 0.0], [-3.102, 5.373, 0.0], [0.0, 0.0, 31.233]], "symbols": ["Al", "N", "Ga", "N", "Al", "N", "Ga", "N", "Al", "N", "Ga", "N", "Ga", "N", "Ga", "N", "Ga", "N", "Al", "N", "Ga", "N", "Ga", "N", "Al", "N", "Ga", "N", "Ga", "N", "Ga", "N", "Al", "N", "Ga", "N", "Al", "N", "Ga", "N", "Ga", "N", "Al", "N", "Al", "N", "Ga", "N", "Ga", "N", "Ga", "N", "Ga", "N", "Ga", "N", "Ga", "N", "Ga", "N", "Ga", "N", "Ga", "N", "Ga", "N", "Ga", "N", "Ga", "N", "Ga", "N", "Ga", "N", "Ga", "N", "Ga", "N", "Ga", "N", "Ga", "N", "Ga", "N", "Ga", "N", "Ga", "N", "Ga", "N", "Ga", "N", "Ga", "N", "Ga", "N"], "positions_A": [[-0.003, 1.79, 1.302], [-0.035, 1.771, 3.186], [1.541, 0.894, 3.872], [1.514, 0.88, 0.677], [-0.006, 1.789, 6.444], [-0.003, 1.794, 8.334], [1.541, 0.901, 9.057], [1.517, 0.913, 5.819], [-1.549, 4.478, 1.289], [-1.549, 4.48, 3.169], [0.0, 3.579, 3.861], [0.002, 3.578, 0.702], [-1.547, 4.477, 6.465], [-1.548, 4.475, 8.405], [0.002, 3.572, 9.072], [0.001, 3.543, 5.808], [3.104, 1.786, 1.308], [3.135, 1.769, 3.251], [4.662, 0.893, 3.864], [4.69, 0.877, 0.672], [3.11, 1.786, 6.451], [3.104, 1.79, 8.4], [4.663, 0.898, 9.06], [4.691, 0.913, 5.759], [1.548, 4.481, 1.301], [1.548, 4.519, 3.191], [3.101, 3.59, 3.861], [3.099, 3.619, 0.689], [1.549, 4.484, 6.453], [1.548, 4.478, 8.395], [3.1, 3.584, 9.073], [3.103, 3.585, 5.797], [-0.003, 1.79, 11.635], [-0.035, 1.771, 13.519], [1.541, 0.894, 14.205], [1.514, 0.88, 11.01], [-1.549, 4.478, 11.622], [-1.549, 4.48, 13.502], [0.0, 3.579, 14.193], [0.002, 3.578, 11.034], [3.104, 1.786, 11.641], [3.135, 1.769, 13.584], [4.662, 0.893, 14.196], [4.69, 0.877, 11.005], [1.548, 4.481, 11.633], [1.548, 4.519, 13.524], [3.101, 3.59, 14.193], [3.099, 3.619, 11.022], [0.0, 1.791, 16.823], [-0.0, 1.791, 18.764], [1.551, 0.895, 19.445], [1.551, 0.895, 16.141], [0.0, 1.791, 22.068], [-0.0, 1.791, 24.008], [1.551, 0.895, 24.69], [1.551, 0.895, 21.386], [0.0, 1.791, 27.313], [-0.0, 1.791, 29.253], [1.551, 0.895, 29.935], [1.551, 0.895, 26.631], [-1.551, 4.477, 16.823], [-1.551, 4.477, 18.764], [-0.0, 3.582, 19.445], [-0.0, 3.582, 16.141], [-1.551, 4.477, 22.068], [-1.551, 4.477, 24.008], [-0.0, 3.582, 24.69], [-0.0, 3.582, 21.386], [-1.551, 4.477, 27.313], [-1.551, 4.477, 29.253], [-0.0, 3.582, 29.935], [-0.0, 3.582, 26.631], [3.102, 1.791, 16.823], [3.102, 1.791, 18.764], [4.653, 0.895, 19.445], [4.653, 0.895, 16.141], [3.102, 1.791, 22.068], [3.102, 1.791, 24.008], [4.653, 0.895, 24.69], [4.653, 0.895, 21.386], [3.102, 1.791, 27.313], [3.102, 1.791, 29.253], [4.653, 0.895, 29.935], [4.653, 0.895, 26.631], [1.551, 4.477, 16.823], [1.551, 4.477, 18.764], [3.102, 3.582, 19.445], [3.102, 3.582, 16.141], [1.551, 4.477, 22.068], [1.551, 4.477, 24.008], [3.102, 3.582, 24.69], [3.102, 3.582, 21.386], [1.551, 4.477, 27.313], [1.551, 4.477, 29.253], [3.102, 3.582, 29.935], [3.102, 3.582, 26.631]]}, "superlattice_after_relaxing": {"cell_A": [[6.204, 0.0, 0.0], [-3.102, 5.373, 0.0], [0.0, 0.0, 31.233]], "symbols": ["Al", "N", "Ga", "N", "Al", "N", "Ga", "N", "Al", "N", "Ga", "N", "Ga", "N", "Ga", "N", "Ga", "N", "Al", "N", "Ga", "N", "Ga", "N", "Al", "N", "Ga", "N", "Ga", "N", "Ga", "N", "Al", "N", "Ga", "N", "Al", "N", "Ga", "N", "Ga", "N", "Al", "N", "Al", "N", "Ga", "N", "Ga", "N", "Ga", "N", "Ga", "N", "Ga", "N", "Ga", "N", "Ga", "N", "Ga", "N", "Ga", "N", "Ga", "N", "Ga", "N", "Ga", "N", "Ga", "N", "Ga", "N", "Ga", "N", "Ga", "N", "Ga", "N", "Ga", "N", "Ga", "N", "Ga", "N", "Ga", "N", "Ga", "N", "Ga", "N", "Ga", "N", "Ga", "N"], "positions_A": [[-0.003, 1.79, 1.286], [-0.035, 1.77, 3.171], [1.54, 0.894, 3.864], [1.517, 0.878, 0.666], [-0.006, 1.788, 6.439], [-0.003, 1.793, 8.329], [1.54, 0.901, 9.059], [1.516, 0.913, 5.811], [-1.549, 4.477, 1.279], [-1.549, 4.479, 3.158], [0.0, 3.578, 3.851], [0.002, 3.581, 0.688], [-1.546, 4.477, 6.462], [-1.548, 4.476, 8.401], [0.002, 3.571, 9.07], [0.0, 3.542, 5.8], [3.105, 1.787, 1.301], [3.135, 1.769, 3.242], [4.663, 0.893, 3.855], [4.688, 0.875, 0.657], [3.11, 1.785, 6.447], [3.104, 1.789, 8.396], [4.663, 0.898, 9.061], [4.691, 0.913, 5.75], [1.549, 4.48, 1.29], [1.549, 4.519, 3.18], [3.101, 3.59, 3.855], [3.1, 3.62, 0.67], [1.548, 4.484, 6.449], [1.548, 4.478, 8.39], [3.099, 3.583, 9.069], [3.103, 3.584, 5.79], [-0.003, 1.791, 11.641], [-0.035, 1.772, 13.527], [1.543, 0.892, 14.209], [1.513, 0.881, 11.011], [-1.55, 4.478, 11.623], [-1.551, 4.478, 13.502], [-0.0, 3.583, 14.198], [0.002, 3.578, 11.033], [3.104, 1.789, 11.646], [3.135, 1.772, 13.586], [4.659, 0.892, 14.198], [4.69, 0.877, 11.006], [1.549, 4.48, 11.634], [1.55, 4.518, 13.524], [3.101, 3.591, 14.206], [3.099, 3.62, 11.018], [-0.008, 1.788, 16.814], [-0.003, 1.79, 18.761], [1.552, 0.897, 19.44], [1.548, 0.894, 16.15], [0.001, 1.791, 22.07], [0.0, 1.79, 24.016], [1.551, 0.895, 24.697], [1.551, 0.896, 21.387], [0.0, 1.792, 27.321], [0.001, 1.794, 29.266], [1.548, 0.895, 29.95], [1.552, 0.895, 26.644], [-1.55, 4.477, 16.826], [-1.55, 4.477, 18.768], [0.001, 3.581, 19.444], [-0.0, 3.582, 16.142], [-1.551, 4.478, 22.067], [-1.551, 4.478, 24.014], [-0.0, 3.582, 24.694], [0.001, 3.582, 21.39], [-1.55, 4.476, 27.324], [-1.549, 4.475, 29.27], [0.001, 3.581, 29.959], [-0.0, 3.582, 26.639], [3.11, 1.787, 16.807], [3.105, 1.79, 18.757], [4.652, 0.896, 19.447], [4.656, 0.894, 16.089], [3.101, 1.791, 22.07], [3.102, 1.791, 24.016], [4.653, 0.896, 24.697], [4.653, 0.896, 21.392], [3.102, 1.791, 27.326], [3.102, 1.791, 29.275], [4.656, 0.893, 29.946], [4.653, 0.896, 26.644], [1.55, 4.486, 16.814], [1.55, 4.48, 18.761], [3.101, 3.581, 19.44], [3.102, 3.585, 16.148], [1.552, 4.477, 22.07], [1.552, 4.477, 24.016], [3.102, 3.582, 24.697], [3.101, 3.581, 21.388], [1.55, 4.476, 27.321], [1.549, 4.475, 29.266], [3.101, 3.584, 29.952], [3.103, 3.582, 26.643]]}, "run_times": ["r²SCAN+rVV10 relaxation of a strained layer in VASP, 2 runs (4 to 32 atoms): 96 to 805 s each on 16 vCPUs (AMD EPYC).", "r²SCAN and HSE06 levels of a strained layer in VASP, 2 runs (4 to 32 atoms): 417 to 1,701 s each on 16 vCPUs (AMD EPYC, Intel Xeon).", "r²SCAN levels of a strained layer, without and with spin–orbit coupling, in VASP, 2 runs (4 to 32 atoms): 74 to 857 s each on 16 vCPUs (AMD EPYC, Intel Xeon).", "r²SCAN relaxation of the superlattice in VASP, 2 runs (96 atoms): 1,548 to 2,784 s each on 60 vCPUs (AMD EPYC, Intel Xeon)."]}